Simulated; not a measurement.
{"formula": "NbNiP", "space_group": "Pnma", "property": "dilute substitutional solute", "of": {"solute": "Sn"}, "method": {"name": "r²SCAN supercell, relaxed in a fixed cell and corrected for its strain", "program": "dft", "known_error": "In pure non-magnetic metals, plain r²SCAN missed 22 measured heats of solution by 0.13 eV on average and up to 0.5, 32 changes of volume by 0.6 Å³ and up to 3.8, with transition metals' the worst, and 18 bindings with a vacancy by 0.07 eV and up to 0.2, and all three heats at saturation were 0.3 to 0.7 eV too high; no compound was checked."}, "notes": ["One atom of Sn took the place of one of P or Nb or Ni in a supercell of 48 atoms that repeats every 9.3 Å, and the atoms were relaxed in the fixed cell. Each of three unlike sites was calculated."], "values": {"replaces": "P", "heat_of_solution_from_its_element_eV": 1.32, "chemical_potential_of_the_replaced_atom_for_that_heat_from_its_element_eV": -1.51, "heat_of_solution_at_saturation_eV": 1.61, "change_of_volume_Å3_per_solute_atom": 11.4}, "structure": {"cell": {"a": 6.115, "b": 3.577, "c": 7.057}, "sites": [["Nb", "4c", 0.0209, 0.25, 0.1667], ["Ni", "4c", 0.1508, 0.25, 0.5684], ["P", "4c", 0.2842, 0.25, 0.8791]], "relaxed_in": "r²SCAN", "starting_structure": "a calculated one from the Materials Project"}, "ground_state": {"method": "r²SCAN", "program": "dft", "energy_above_hull_meV_per_atom": 0, "magnetic_order": "none"}, "notes_on_the_results": {"notes": ["Its heat of solution on P is 1.32 eV, counted from grey Sn (space group Fd-3m). That is for the growth of the host that favours the solute most, with a chemical potential, counted from the element at 0 K, of −1.51 eV for P, in equilibrium with solid Nb₅Ni₄P₄ from the Materials Project and solid NbNi₄P₂ from Alexandria. The heat would be 3.03 eV on Nb and 4.96 eV on Ni, in the growth that favours each. So those differences needn't be site preferences. The Sn prefers the site of P to that of Nb by 2.25 eV where the host is grown poorest in P, the site of P to that of Nb by 0.78 eV where it is poorest in Nb, and the site of P to that of Nb by 1.85 eV where it is poorest in Ni. At saturation the heat on P is 1.61 eV, with chemical potentials, counted from the elements at 0 K, of 0.00 eV for Sn and −1.22 eV for P, in equilibrium with solid Nb₅Ni₄P₄ from the Materials Project and solid NiSn. The higher the heat at saturation, the less dissolves. r²SCAN puts grey tin about 0.1 eV too low beside the metal, which raises a heat that is counted from it.", "With the Sn on P, relaxing moves the nearest atoms: 4 Ni by 0.11 to 0.22 Å outwards; 5 Nb by 0.11 Å outwards on average. The Sn ends 0.08 Å off the site, and as nearest neighbours has 4 Ni at 2.43 to 2.53 Å and 5 Nb at 2.71 to 2.75 Å. By the cell's stress and the host's bulk modulus, each atom of Sn would swell the crystal by 11.4 Å³, or 88% of a mean atom's volume. For the fixed cell's strain, 0.10 eV has been taken off its energy there. For a large misfit, larger cells changed the heats by up to 0.2 eV in our three tests, and may change them by more. This state has no moments, and no run started with one on the solute.", "On Nb the Sn would change the volume by +7.8 Å³, and has 5 P at 2.69 to 2.77 Å, 6 Ni at 2.70 to 2.97 Å and 3 Nb at 2.95 to 3.17 Å. On Ni it would change the volume by +13.1 Å³, and has 4 P at 2.53 to 2.64 Å, 2 Ni at 2.66 Å and 6 Nb at 2.79 to 2.95 Å.", "No site between the atoms was calculated. Each cell was relaxed again after the Sn had been pushed 0.3 Å off its place, so that no symmetry could hold it. That gained no more than 0.02 eV. A lower form may still have been missed. Zero-point motion and the entropy of vibrations are left out."]}, "run_times": {"this_property": ["Choice of a supercell: 2 s on 16 vCPUs (AMD EPYC).", "r²SCAN single point, 9 runs: from 8 s (12 atoms, 864 k-points) to 2.5 min (48 atoms, 6×6×6 k-mesh) on 16 vCPUs (AMD EPYC), summing to 9.3 min.", "r²SCAN relaxation in a fixed cell, 9 runs (48 atoms, 3×3×3 k-mesh): from 34 s (5 steps) to 61 s (6 steps) on 16 vCPUs (AMD EPYC), summing to 7.1 min.", "Together these used 4.4 vCPU-hours.", "Its runs, timed or not, include those on the perfect crystal, but not any shared ones behind its elements' energies and its competing phases."]}}